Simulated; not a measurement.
{"formula": "IrBrCl2", "space_group": "C2/m", "property": "refractive index and optical absorption", "method": {"name": "r²SCAN+rVV10 by independent particles, moved to HSE06's gap, without excitons, local fields, phonons or spin–orbit coupling", "program": "dft", "known_error": "In our tests on 54 crystals with direct gaps over 1.2 eV, it missed the refractive index measured below the gap by 3% on average, while Abbe numbers were about a quarter too high, and absorption near the edge was often only half the measured."}, "notes": ["Local fields would lower the index and the absorption most for light polarised perpendicular to its layers. In our tests on four layered semiconductors, that index less the one within the layers was 0.2 to 0.6 too high, so a large birefringence may be half the real one, and a small one many times too small or of the wrong sign. If p, d or f levels of Ir form a band edge, spin–orbit coupling mixes them, which can brighten a weak or forbidden transition, though not one that parity forbids.", "If this gap lies between the filled and the empty d levels of Ir, excitations within that shell can absorb light far below it.", "The onsets share the error of HSE06's gap. We have no test on such crystals, and in our tests on nine compounds of Pd, Pt or Ir without moments, none an oxide, fluoride or chloride, HSE06 missed the measured gap by 0.3 eV on average, either way.", "Coordinates of k are in the reciprocal axes of the conventional cell.", "The remaining notes are on the crystal's structure and ground state.", "In our tests on compounds of Rh, Ir, Pd, Pt or Au with oxygen or a halogen, the gap in r²SCAN+rVV10 was typically 30 to 50% narrower than HSE06's, which may itself be too wide."], "values": {"refractive_index_at_long_wavelengths": 2.26, "electronic_permittivity": 5.1, "refractive_index_at_589_nm": 2.37, "refractive_index_at_589_nm_by_polarisation": {"at 3° from c": 2.21, "nearly perpendicular to the bc plane": 2.41, "along b": 2.48}, "birefringence_at_long_wavelengths": 0.216, "birefringence_at_589_nm": 0.264, "abbe_number": 13, "onset_of_direct_absorption_at_1_per_μm_eV": 3.2, "onset_above_band_gap_eV": 0.24, "onset_of_direct_absorption_at_10_per_μm_eV": 3.37, "direct_absorption_at_589_nm_per_μm": 0, "efficiency_of_an_ideal_solar_cell_0.5_μm_thick_by_direct_absorption_percent": 2.6}, "structure": {"cell": {"a": 6.059, "b": 10.79, "c": 6.012, "beta": 107.44}, "sites": [["Ir", "4g", 0, 0.1688, 0], ["Br", "4i", 0.2281, 0, 0.2421], ["Cl", "8j", 0.2443, 0.3227, 0.2268]], "relaxed_in": "r²SCAN+rVV10", "starting_structure": "a calculated one, made by putting other elements into a structure from the Materials Project or the Crystallography Open Database and relaxing it with the learned potential PET-OMat"}, "ground_state": {"method": "r²SCAN+rVV10", "program": "dft", "energy_above_hull_meV_per_atom": 2, "magnetic_order": "none"}, "notes_on_the_results": {"notes": ["Every transition is moved up by 1.09 eV, which makes the least direct gap 3.04 eV, as in HSE06. The band gap in HSE06 is 2.96 eV, and without phonons nothing is absorbed between the two.", "The transition across r²SCAN+rVV10's least direct gap, at the zone-boundary point k = (0, 1, 0), is forbidden or nearly so: its Kane energy 2|p|²/m is under 0.01 eV. The first transition at that point whose mean Kane energy is 1 eV or more lies 2.88 eV higher.", "The polarisations' onsets lie close together: their spread, from where one reaches 1 per μm to where all do, is 0.04 eV.", "Up to 10 eV, the mean ε₂, smoothed by 0.1 eV, has peaks of 3.8 at 4.0 eV, 7.4 at 5.8 eV and 4.2 at 9.0 eV.", "Sunlight (AM1.5G) offers 2.1 mA/cm² above the band gap of 2.96 eV, of which a film 500 nm thick on a mirror, with no reflection at its front, absorbs 1.1 by direct transitions. With only the radiative loss of a perfect absorber with that gap, a film's efficiency would be 2.6%."]}, "run_times": {"this_property": ["HSE06 single point with band energies (8 atoms, 60 k-points, bands at 8 k-points): 10 s on 16 vCPUs (Intel Xeon).", "r²SCAN+rVV10 single point with independent-particle optics (8 atoms, 96 k-points, 24-point k-mesh for the optics, 84 bands, k·p interpolation between the k-points): 48 s on 4 vCPUs (Intel Xeon).", "r²SCAN+rVV10 single point with independent-particle optics (8 atoms, 96 k-points, 1 k-point for the optics, 25 empty bands): 30 s on 4 vCPUs (Intel Xeon).", "Together these used 7.9 vCPU-minutes."]}}